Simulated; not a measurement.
{"formula": "Y4Si2O7S3", "space_group": "I4_1/amd", "property": "electric field gradients and quadrupole couplings", "method": {"name": "r²SCAN", "program": "dft", "known_error": "In our tests on 74 crystals, 83 quadrupole couplings of various elements lay typically 10% from the measured ones, and within 25% four times in five, though small ones can be far off."}, "notes": ["The gradients are for atoms at rest. Vzz is the tensor's principal value of largest size. A coupling is the size of eQVzz/h, for the isotope's tabulated quadrupole moment Q (Stone, IAEA, INDC(NDS)-0833, 2021). A site's number counts its element's sites in the structure's order.", "The remaining notes are on the crystal's structure and ground state.", "The gap in r²SCAN is typically 20 to 30% too narrow, by our tests."], "caution": "Some of these results are doubtful; see the notes after them.", "values": {"sites": {"Y1": {"Vzz_1e21_V_per_m2": -4.7, "asymmetry": 0.8}, "Y2": {"Vzz_1e21_V_per_m2": -9.06, "asymmetry": 0.09}, "Si": {"Vzz_1e21_V_per_m2": 2.69, "asymmetry": 1.0}, "O1": {"Vzz_1e21_V_per_m2": 7.28, "asymmetry": 0.25, "Vzz_axis": "at right angles to c", "isotope": "17O", "quadrupole_coupling_size_MHz": 4.51, "highest_NQR_line_MHz": 1.34}, "O2": {"Vzz_1e21_V_per_m2": 3.39, "asymmetry": 0.59, "Vzz_axis": "towards a neighbouring Si", "isotope": "17O", "quadrupole_coupling_size_MHz": 2.1, "highest_NQR_line_MHz": 0.594}, "O3": {"Vzz_1e21_V_per_m2": 4.18, "asymmetry": 0.46, "Vzz_axis": "at 12° to its shortest bond (to Si)", "isotope": "17O", "quadrupole_coupling_size_MHz": 2.59, "highest_NQR_line_MHz": 0.748}, "S1": {"Vzz_1e21_V_per_m2": -5.25, "asymmetry": 0.0, "isotope": "33S", "quadrupole_coupling_size_MHz": 8.81, "highest_NQR_line_MHz": 4.4}, "S2": {"Vzz_1e21_V_per_m2": -6.12, "asymmetry": 0.0, "isotope": "33S", "quadrupole_coupling_size_MHz": 10.3, "highest_NQR_line_MHz": 5.14}, "S3": {"Vzz_1e21_V_per_m2": 3.69, "asymmetry": 0.12, "isotope": "33S", "quadrupole_coupling_size_MHz": 6.18, "highest_NQR_line_MHz": 3.1}}}, "structure": {"origin_choice": 2, "cell": {"a": 11.674, "c": 13.638}, "sites": [["Y", "16g", 0.1718, 0.4218, 0.875], ["Y", "16h", 0, 0.0136, 0.3409], ["Si", "16h", 0, 0.1249, 0.0961], ["O", "8e", 0, 0.25, 0.1482], ["O", "16h", 0, 0.0178, 0.1738], ["O", "32i", 0.1224, 0.1089, 0.0415], ["S", "4a", 0, 0.75, 0.125], ["S", "4b", 0, 0.25, 0.375], ["S", "16f", 0.3535, 0, 0]], "relaxed_in": "r²SCAN", "starting_structure": "a measured one from the Crystallography Open Database"}, "ground_state": {"method": "r²SCAN", "program": "dft", "energy_above_hull_meV_per_atom": 0, "magnetic_order": "none"}, "notes_on_the_results": {"notes": ["By Löwdin's projections, O1's p orbital along the axis of Vzz holds 1.60 electrons, and the two across it 1.79 each on average; O2's p orbital along the axis of Vzz holds 1.64 electrons, and the two across it 1.73 each on average; O3's p orbital along the axis of Vzz holds 1.64 electrons, and the two across it 1.74 each on average. These counts move charge from anions to cations, so they compare only between sites with like neighbours, and to about 0.03 electron. In our tests an imbalance of under 0.2 electron followed the gradient poorly.", "Where the asymmetry is near 1, Vzz's sign and axis say little."]}, "run_times": {"this_property": ["r²SCAN single point with electric field gradients (64 atoms, 75 k-points): 18 s on 16 vCPUs (AMD EPYC).", "r²SCAN single point (64 atoms, 75 k-points): 38 s on 16 vCPUs (AMD EPYC).", "Together these used 15 vCPU-minutes."]}}